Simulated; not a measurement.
{"series": "Pb adatoms on faces of Mo", "what_changes": "the face", "about": "These values are gathered from the members' own records, and the series may have further members that aren't given here. A pair of members is compared in the methods that have both. The methods disagree on it if two put it in opposite orders, each by more than any stated margin, and it's otherwise too close to tell if one is within that margin. Signs are counted likewise. A percentage is null where the mean size is within the margin. Agreement between methods doesn't show that they're right.", "quantities": [{"quantity": "barrier for hopping, in the easiest direction, in eV", "methods_and_checks": ["Plane-wave PAW in the DFT code. Sites and paths were searched on a learned potential that was corrected to each member's first method, and were converged in every semilocal one, while any hybrid's values are single points. A barrier for hopping is the highest saddle on the lowest route that was found from the adatom's lowest site to a copy of it, less that site's energy. On flat faces, mostly of metals, r²SCAN+rVV10's barriers have a median error of 26% against 87 measurements, which misses our mark of 20%."], "members": [{"member": "Mo(100)", "note": "Its own record lists a doubt.", "PBEsol": 0.988, "r²SCAN+rVV10": 0.91, "RPBE": 0.737}, {"member": "Mo(110)", "r²SCAN+rVV10": 0.312, "PBEsol": 0.303, "RPBE": 0.255}, {"member": "Mo(211)", "note": "Its own record lists a doubt.", "r²SCAN+rVV10": 0.282, "PBEsol": 0.274, "RPBE": 0.222}], "agreement": {"margin": 0.02, "all methods": {"on_each_member's_sign": {"agree": 3, "disagree": 0}, "on_each_pair's_order": {"agree": 3, "disagree": 0}}, "r²SCAN+rVV10 against PBEsol": {"on_each_member's_sign": {"agree": 3, "disagree": 0}, "on_each_pair's_order": {"agree": 3, "disagree": 0}, "mean_difference": -0.0203, "mean_absolute_difference_as_percent_of_the_mean_size": 6.1, "mean_absolute_difference_in_changes_between_members_as_percent_of_their_mean_size": 12.2}, "RPBE against PBEsol": {"on_each_member's_sign": {"agree": 3, "disagree": 0}, "on_each_pair's_order": {"agree": 3, "disagree": 0}, "mean_difference": -0.117, "mean_absolute_difference_as_percent_of_the_mean_size": 22.4, "mean_absolute_difference_in_changes_between_members_as_percent_of_their_mean_size": 28.4}}}, {"quantity": "barrier for exchange with a surface atom, in eV", "methods_and_checks": ["Plane-wave PAW in the DFT code. Sites and paths were searched on a learned potential that was corrected to each member's first method, and were converged in every semilocal one, while any hybrid's values are single points. In an exchange the adatom takes a surface atom's place, and that atom becomes the adatom. On flat faces, mostly of metals, r²SCAN+rVV10's barriers have a median error of 26% against 87 measurements, which misses our mark of 20%."], "members": [{"member": "Mo(100)", "note": "Its own record lists a doubt.", "PBEsol": 1.41, "r²SCAN+rVV10": 1.54, "RPBE": 1.341}, {"member": "Mo(211)", "note": "Its own record lists a doubt.", "r²SCAN+rVV10": 1.775, "PBEsol": 1.716, "RPBE": 1.593}], "agreement": {"margin": 0.02, "all methods": {"on_each_member's_sign": {"agree": 2, "disagree": 0}, "on_each_pair's_order": {"agree": 1, "disagree": 0}}, "r²SCAN+rVV10 against PBEsol": {"on_each_member's_sign": {"agree": 2, "disagree": 0}, "on_each_pair's_order": {"agree": 1, "disagree": 0}, "mean_difference": 0.0945, "mean_absolute_difference_as_percent_of_the_mean_size": 6.0, "mean_absolute_difference_in_changes_between_members_as_percent_of_their_mean_size": 23.2}, "RPBE against PBEsol": {"on_each_member's_sign": {"agree": 2, "disagree": 0}, "on_each_pair's_order": {"agree": 1, "disagree": 0}, "mean_difference": -0.096, "mean_absolute_difference_as_percent_of_the_mean_size": 6.1, "mean_absolute_difference_in_changes_between_members_as_percent_of_their_mean_size": 17.6}}}, {"quantity": "adsorption energy, in eV", "methods_and_checks": ["Plane-wave PAW in the DFT code. Sites and paths were searched on a learned potential that was corrected to each member's first method, and were converged in every semilocal one, while any hybrid's values are single points. An adsorption energy is from the clean slab and the free atom, and is negative where the atom binds. Against 26 measured adsorption energies of metal atoms, nearly all on metals, r²SCAN+rVV10's median error is 26% (0.53 eV; always guessing the measured median gives 15%), and it binds too strongly in 21. That misses our mark of 10%."], "members": [{"member": "Mo(100)", "note": "Its own record lists a doubt.", "PBEsol": -4.901, "r²SCAN+rVV10": -4.711, "RPBE": -3.855}, {"member": "Mo(110)", "r²SCAN+rVV10": -4.185, "PBEsol": -4.321, "RPBE": -3.487}, {"member": "Mo(211)", "note": "Its own record lists a doubt.", "r²SCAN+rVV10": -4.732, "PBEsol": -4.868, "RPBE": -3.892}], "agreement": {"margin": 0.02, "all methods": {"on_each_member's_sign": {"agree": 3, "disagree": 0}, "on_each_pair's_order": {"agree": 2, "disagree": 1}}, "r²SCAN+rVV10 against PBEsol": {"on_each_member's_sign": {"agree": 3, "disagree": 0}, "on_each_pair's_order": {"agree": 2, "disagree": 1}, "mean_difference": 0.154, "mean_absolute_difference_as_percent_of_the_mean_size": 3.3, "mean_absolute_difference_in_changes_between_members_as_percent_of_their_mean_size": 9.3}, "RPBE against PBEsol": {"on_each_member's_sign": {"agree": 3, "disagree": 0}, "on_each_pair's_order": {"agree": 2, "disagree": 1}, "mean_difference": 0.952, "mean_absolute_difference_as_percent_of_the_mean_size": 20.3, "mean_absolute_difference_in_changes_between_members_as_percent_of_their_mean_size": 36.6}}}]}